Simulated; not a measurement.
{"formula": "V10Si6C", "space_group": "P-31m", "property": "surface energy and work function", "of": {"face": "(1 0 -1 0)", "termination": "2 Si, with 2 V at 0.42 Å beneath it as cut"}, "method": {"name": "r²SCAN on a slab", "program": "dft", "known_error": "In our r²SCAN tests on four faces of Fe and Ni, work functions were 0.25 to 1.0 eV too low, and Fe's mean surface energy matched measurement; other magnets' are untested."}, "notes": ["The slab was started in the crystal's magnetic order, and no other was tried at the face.", "The surface stress is rough: in our test on one face of a metal, it went from 0.8 to 1.9 N/m with the mesh and the thickness.", "The cut breaks 35.3 V–Si (2.46 to 2.56 Å) and 23.5 V–V (3.01 to 3.03 Å) bonds per nm², for the two new faces together.", "The slab is bare and stoichiometric. A learned potential (PET-OMat) chose its cut and starting positions, from which r²SCAN relaxed it. A reconstruction may have been missed, and no other thickness was tried."], "caution": "The crystal's structure or ground state is in some doubt; see the notes after the results.", "values": {"surface_energy_J_per_m2": 2.54, "work_function_eV": 4.79, "tensile_surface_stress_averaged_over_directions_N_per_m": 4.2, "outer_atoms_move_out_from_slab_middle_A": {"Si": 0.01}}, "structure": {"cell": {"a": 7.1, "c": 4.791}, "sites": [["V", "2c", "1/3", "2/3", 0], ["V", "2d", "1/3", "2/3", 0.5], ["V", "6k", 0.2377, 0, 0.2456], ["Si", "6k", 0.4016, 0, 0.7428], ["C", "1a", 0, 0, 0]], "relaxed_in": "r²SCAN", "starting_structure": "a guess, made by putting other elements into another crystal's structure, and relaxing or resizing it with learned potentials", "slab": {"atoms": 34, "thickness_A": 12.3, "surface_cell": {"a": 4.79, "b": 7.1, "gamma": 90.0}}}, "ground_state": {"method": "r²SCAN", "program": "dft", "energy_above_hull_meV_per_atom": 0, "magnetic_order": "ferromagnetic", "kind_of_order_is_decided_in_this_method": false}, "notes_on_the_results": {"notes": ["The remaining notes are on the crystal's structure and ground state.", "The magnetic order is undecided, since the lowest states are too close to rank with confidence. DFT often gives a metal weak moments that the real one lacks, so this one's may not be real."]}, "run_times": {"this_property": ["The learned potential PET-OMat, first guess at the structure, which DFT may not use (17 atoms): 9 s on 4 vCPUs (Intel Xeon).", "The learned potential PET-OMat, screening and relaxations of candidate slabs, 4 runs: from 29 s (at most 96 atoms, 1 face) to 1.9 min (at most 96 atoms, 11 faces) on 16 vCPUs, summing to 4.2 min.", "r²SCAN relaxation in a fixed cell, 4 runs (spin-polarised, cell with vacuum): from 89 s (51 atoms, 36 k-points, 5 steps) to 4.6 min (51 atoms, 30 k-points, 6 steps) on 16 vCPUs (AMD EPYC), summing to 12 min.", "r²SCAN single point, 10 runs (spin-polarised): from 38 s (17 atoms, 896 k-points) to 3.5 min (51 atoms, 56 k-points, cell with vacuum) on 16 vCPUs, summing to 20 min.", "Together these used 9.5 vCPU-hours.", "These runs were for 4 cuts of its faces together."]}}